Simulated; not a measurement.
{"formula": "ScHfAs2", "space_group": "R-3m", "property": "orbital make-up of the electronic states", "method": {"name": "r²SCAN, with Löwdin's projections of the states", "program": "our DFT code", "known_error": "In our tests on 61 crystals, our DFT code and VASP agreed within 0.05 eV on a centre and 1 point on a share nine times in ten, but another choice of orbitals often changes a share by 10 to 60% of itself, and typically moves a centre by 0.1 eV, or by 0.3 for an early metal's d and 0.7 for a metal's p."}, "notes": ["Our DFT code projects the states on free atoms' orbitals, made orthogonal by Löwdin's method, and our own script averages over energy, so counts and shares are approximate.", "A shell's centre is the mean energy of the middle 80% of its filled states, over all its element's atoms, and its marks are the means around their 10% and 90% points. Its count includes its share of the bonds, so a formally empty shell has one too.", "Energies are from the Fermi level, and states are counted down to −17 eV. A shell may have gaps between its marks, so its centre is a mean and needn't be a level. Weight in a distant band can pull a mark far out, and the centre too.", "Densities of states are of both spins, and are converged to about 5%, except beside narrow peaks and in dips. Those at the Fermi level are averaged over about 0.1 eV, so beside a steep edge they take in its tail.", "The rest of the states lies in shells that aren't named, such as most elements' outer s, or in no orbital, as between the atoms. Most metals' empty p shells aren't projected on, so their neighbours' counts and shares take in part of that weight.", "The d shell of Sc is wide enough to take in part of the neighbours' states, so its weight in the filled states and at the Fermi level can be too high.", "These states are calculated without spin–orbit coupling, which would split Hf 5d."], "values": {"filled_shells": {"Sc 3d": {"electrons_per_atom": 1.9, "centre_eV": -3.19, "lower_mark_eV": null, "upper_mark_eV": -0.6}, "Hf 5d": {"electrons_per_atom": 3.0, "centre_eV": null, "lower_mark_eV": null, "upper_mark_eV": -0.7}, "As 4s": {"electrons_per_atom": 1.5, "centre_eV": -11.85, "lower_mark_eV": -12.7, "upper_mark_eV": -10.4}, "As 4p": {"electrons_per_atom": 3.9, "centre_eV": -3.84, "lower_mark_eV": -5.6, "upper_mark_eV": -2.2}}, "states_at_the_fermi_level_per_eV_per_atom": 0.39, "mean_states_per_eV_per_atom_in_ranges_from_the_fermi_level": {"−1.5 to 0 eV": 0.19, "−0.3 to 0 eV": 0.33, "0 to 0.3 eV": 0.4, "0 to 1.5 eV": 0.64}, "shares_at_the_fermi_level_percent": {"Hf 5d": 49, "Sc 3d": 32, "As 4p": 13, "As 4s": 1, "the rest": 5}, "states_at_the_fermi_level_per_eV_per_atom_of_its_element": {"Sc 3d": 0.49, "Hf 5d": 0.77, "As 4s": 0.007, "As 4p": 0.1}}, "structure": {"cell": {"a": 3.831, "c": 18.884}, "sites": [["Sc", "3a", 0, 0, 0], ["Hf", "3b", 0, 0, 0.5], ["As", "6c", 0, 0, 0.2495]], "relaxed_in": "r²SCAN", "starting_structure": "a calculated one from the Alexandria database"}, "ground_state": {"method": "r²SCAN", "program": "our DFT code", "energy_above_hull_meV_per_atom": 11, "magnetic_order": "none"}, "notes_on_the_results": {"notes": ["Part of Hf 5d lies far down, among the s bands, which pull its lower mark down to −9.6 eV, and can pull its centre too, which comes out at −3.80 eV, so neither is given as a value.", "Part of Sc 3d lies far down, among the s bands, which pull its lower mark down to −8.1 eV, so that isn't given as a value.", "Within 1.5 eV of the Fermi level the density of states, per eV and atom and averaged over about 0.1 eV, is highest (1.06) at the upper end of that range. Within 1.5 eV of the Fermi level it is lowest (0.11) at −1.35 eV."]}, "run_times": {"this_property": ["Our DFT code, r²SCAN single point with density of states (4 atoms, 11×11×11 k-mesh, 20×20×20 k-mesh for the density of states): 13 s on 16 vCPUs (AMD EPYC)."]}}